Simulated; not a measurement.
{"formula": "Sr2CaMoO6", "space_group": "Pmmn", "property": "large polarons", "method": {"name": "r²SCAN, by Fröhlich's model and Feynman's solution of it, from the band masses, the Born charges and the vibrations at Γ", "program": "dft", "known_error": "In our tests on six simple semiconductors and halides, the electrons' coupling lay within 20% of the value that follows from measurements in five (listed by Devreese, arXiv:cond-mat/0004497) and was half of it in CuCl (whose measured phonon we took from memory), and holes, edges of d or f bands and compounds of Pb, Bi or Po weren't tested."}, "notes": ["Masses are in electron masses, at the polar phonons' energy from each band edge, and α is the Fröhlich coupling. The model leaves out short-range forces, which can trap a carrier whatever its α.", "Here k is in the reciprocal vectors of the cell that is given.", "The remaining notes are on the crystal's structure and ground state.", "A real form can lie above another if it is made at high pressure or temperature. DFT can also misrank two forms, as r²SCAN puts rutile above anatase, and hcp Co above bcc.", "The gap in r²SCAN is typically 20 to 30% too narrow, by our tests."], "caution": "Some of these results are doubtful; see the notes after them.", "structure": {"origin_choice": 2, "cell": {"a": 5.759, "b": 8.22, "c": 6.008}, "sites": [["Sr", "4e", 0.25, 0.0132, 0.2032], ["Ca", "2a", 0.25, 0.25, 0.7278], ["Mo", "2b", 0.25, 0.75, 0.7586], ["O", "4e", 0.25, 0.5188, 0.7787], ["O", "4f", 0.5058, 0.25, 0.4444], ["O", "4f", 0.5202, 0.25, 0.9977]], "relaxed_in": "r²SCAN", "starting_structure": "a calculated one from the Materials Project"}, "values": {"electron_frohlich_coupling": null, "electron_polaron_binding_meV": null, "electron_polaron_mass_m_e": null, "hole_frohlich_coupling": null, "hole_polaron_binding_meV": null, "hole_polaron_mass_m_e": null, "mean_longitudinal_polar_phonon_meV": null}, "ground_state": {"method": "r²SCAN", "program": "dft", "energy_above_hull_meV_per_atom": 63, "magnetic_order": "none"}, "notes_on_the_results": {"notes": ["A vibration at Γ is imaginary, at 163i cm⁻¹, so the crystal would distort. That vibration's kinetic energy is 100% O.", "ε∞ is 4.19. What follows is for the undistorted crystal, and leaves out any vibration that stays imaginary with the long wave's own field. By the others, 1/ε∞ − 1/ε₀, as a mean over directions, is 0.237. The longitudinal polar modes that screen most lie between 16 and 98 meV. One mean stands for them only roughly. Of all this, only ε∞ counts as a value.", "Electrons, at a point near k = (0.46, 0, 0.49): the conductivity mass is 1.4, and α uses ⟨√m⟩² = 1.6, over 2 bands. Summed over the polar modes, α is 5.66, and with a mean phonon of 45 meV the length √(ħ/2mω) is 7.4 Å. The polaron is bound by 283 meV, and its mass is 12. With the band's anisotropy, the coupling is taken to add to the polaron's mass as α = 6.28 would in a round band. The bands' mixing, which is left out, would make the polaron heavier. By direction and band, the masses run from about 0.78 to 4.0 or more, so one mass stands for them only roughly. The polaron's binding and mass are unsure, since so strongly coupled a carrier may well trap itself and hop, which a large polaron's model doesn't describe. Another valley at Γ, 0.11 eV further from the gap, is left out. None of these numbers for the electrons counts as a value, since the crystal would distort.", "Holes, at Γ: the conductivity mass is 1.7, and α uses ⟨√m⟩² = 2.1. Summed over the polar modes, α is 6.66, and with a mean phonon of 44 meV the length √(ħ/2mω) is 6.4 Å. The polaron is bound by 339 meV, and its mass is 72. With the band's anisotropy, the coupling is taken to add to the polaron's mass as α = 8.43 would in a round band. By direction and band, the masses run from about 0.80 to 9.8 or more, so one mass stands for them only roughly. The polaron's binding and mass are unsure, since so strongly coupled a carrier may well trap itself and hop, which a large polaron's model doesn't describe. None of these numbers for the holes counts as a value, since the crystal would distort.", "The remaining notes are on the crystal's structure and ground state.", "The crystal's relaxation began in space group Pmm2 with 20 atoms in the primitive cell, and ended within 0.03 Å of the higher symmetry of space group Pmmn.", "The crystal lies 63 meV per atom above another structure of this formula, a measured one (COD 1536764) in space group P2_1/c."]}, "run_times": {"this_property": ["r²SCAN DFPT Γ-point phonons, permittivity and Born charges with their ground state (20 atoms, 72 k-points, further k-points of its own for the field's response): 83 s on 16 vCPUs (AMD EPYC).", "r²SCAN single point with band energies, 2 runs (20 atoms, 36 k-points): 12 s (bands at 56 k-points) and 16 s (bands at 197 k-points) on 16 vCPUs (AMD EPYC).", "r²SCAN single point with band energies, 4 runs (20 atoms, 36 k-points): from 8 s (bands at 4 k-points) to 9 s (bands at 1 k-point) on 4 vCPUs (AMD EPYC), summing to 34 s.", "Together these used 32 vCPU-minutes."]}}